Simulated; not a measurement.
{"title": "A matched pair for the selective deposition of Ru: Ru(EtCp)₂, with SiMe₃(NMe₂) as the inhibitor, on H-terminated SiGe and on SiOCH", "precursor": "Ru(EtCp)₂ [bis(ethylcyclopentadienyl)ruthenium]", "inhibitor": "SiMe₃(NMe₂) [(dimethylamino)trimethylsilane]", "co-reactant": "H₂ [hydrogen]", "series": ["Selective deposition: Ru(EtCp)₂ [bis(ethylcyclopentadienyl)ruthenium], after SiMe₃(NMe₂) [(dimethylamino)trimethylsilane], on two surfaces. The first is each member in turn, and the second is methylated amorphous SiO₂ (a model of SiOCH), with 2.8 Si–CH₃ and 1.4 OH per nm²"], "method": "Plane-wave PAW DFT, on periodic slabs. Learned potentials quenched any glass and proposed the poses and paths, and r²SCAN+rVV10 refined the lowest, so it gives the structures, bond lengths and charges. The other functionals' energies are single points on those structures, with hybrids only where the slab has a gap. A lower pose or path may exist, and only a few sorts of first reaction were searched. On a layer those were up to three sorts at what is left of the surface, and one attack on the inhibitor.", "known_errors": "Such calculations failed our test of whether they predict a measured selectivity. A kinetic rule, which we fixed beforehand, turned their energies into a call of growth on one surface, on the other, or with no selectivity. It was right for 22 of 50 published cases (44%), where always saying “no selectivity” is right for 25. Of the 25 selective cases it got 6 and had 3 backwards, and it called 9 of the other 25 selective. Where all the functionals agreed it was right for 19 of 38. On 24 further cases it got 11, as does that same guess. This tests the slabs, the energies and that rule together, and says nothing of any one energy's accuracy. The simpler comparisons of rates that are given here weren't tested themselves, and neither they nor the methods' agreement should be read as a forecast of whether or where a film grows. Each surface is one small, ideal patch, which is taken to stay as it is. A rate is that of the most reactive site that was found, however scarce, so a face with few such sites can seem as reactive as one with many. Steps, grain boundaries, dirt, later reactions, the precursor's decomposition in the gas and the growth of nuclei are left out, so a ratio of first steps' rates isn't a film's selectivity. This method's transition states missed our check against measurements: r²SCAN+rVV10 put 18 of 19, mostly of small molecules on silicon and metals, lower against the gas than experiments do, and was off by 0.38 eV on average (76% of their mean size, or 3.7 decades in a rate at 250 °C), and rev-vdW-DF2 by 0.30 eV (59%). A second check judged r²SCAN+rVV10's mean errors by pass marks that we fixed beforehand. Its measurements are mostly of small molecules, and its desorptions mostly of weakly bound ones, near 200 K. The 55 free-energy barriers to desorption from metals were 22% off, mostly too high, which passes, but is no better than guessing one value for all (rev-vdW-DF2 was 30% off, mostly too low, and misses). Without Au and Ag r²SCAN+rVV10's error is 32%, which would miss. The 31 on bare oxides and graphite were 18% off, which passes (rev-vdW-DF2 was 29% off, and misses). The 20 prefactors of desorption were 1.5 decades off, mostly too high, which only just passes, but is no better than guessing one value for all. The 16 free-energy barriers to a first reaction on metals were 26% off, mostly too low, which misses (rev-vdW-DF2 was 26% off, mostly too low, and misses). The 14 free-energy barriers to a layer's decomposition on metals were 51% off, mostly too high, which misses, and is no better than guessing one value for all (rev-vdW-DF2 was 50% off, and misses). The worst was four times too high, in a perfect layer that left its fragments no free site, and 3 more layers gave no value. The 10 chances that a precursor reacts at a collision were 4.2 decades off, too high in 8, which misses, and is no better than guessing one value for all (rev-vdW-DF2 was 4.0 decades off, too high in 8, and misses). About half of those references are our estimates from the dose that saturates a face, whereas the calculation is for its best site. The 12 chances that H₂ or CH₄ reacts at a collision with a metal were 1.6 decades off, too high in 12, which passes (rev-vdW-DF2 was 1.0 decades off, too high in 10, and passes). The 43 full layers' densities were 27% off, which misses. On metals the outcome was right for 42 of 43 molecules that react on heating, and 18 of 27 that leave whole, which misses. Another 5 of its slowest cases hadn't ended. No rate was checked for a precursor of Mo, Ru or Hf, on a native oxide, or for any precursor on a layer. Our H-terminated SiGe(100) is taken to keep all its H, but a dimer's loss of H₂ costs only 1.7 eV on average in r²SCAN+rVV10. So a hot face has some bare dimers, whose reactions are left out, and can outweigh those that are given. The SiOCH slab may not be in its lowest form. ", "definitions": "Energies are electronic ones, in eV, with no zero-point term. A binding energy, a top and a reaction energy count from the surface and the molecule apart, and are negative where they lie lower. A reaction's top is its highest saddle, or what stands in for one, and its products may lie higher still. Its barrier is that top above the whole molecule's bound state, as it's given. No barrier was searched between that state and the gas or a path's start, so the desorption barrier is taken as the binding's size. A reaction's values are those of the site where its path was followed, and its product may lie lower at another. A table of the fastest reaction's rates takes each method's own fastest at each temperature. But on a layer each reaction's way in from the gas was followed too, and gives the top where it's the harder step. A layer's loss counts from the intact layer, with any co-reactant apart. It's that of one of the better-held molecules, so a weaker one may go sooner, and the last ones later. A method that has no value for it is given r²SCAN+rVV10's in the fates. Those and the uptakes are a freshly dosed layer's, before any co-reactant. A star marks what is bound to the surface, and ·H a molecule or ligand that has taken up a hydrogen.", "rates": {"about": "Rates are by transition-state theory, from each named method's energies on r²SCAN+rVV10's structures, with a value for each temperature. The spread is the range of the methods' logarithms. rev-vdW-DF2 and optB88-vdW are close kin, so their agreement shows little. Gases are ideal, with their translation, rigid rotation, symmetry number and spin. Calculated vibrations are r²SCAN+rVV10's harmonic ones, of the whole molecule and of the surface's light atoms that it engages. A small imaginary one counts as real, and any under 50 cm⁻¹ is raised to that. Estimated vibrations come from a rule of ours, which turns a gas's rigid motions into soft vibrations and is fitted to calculated ones, so their prefactors are only typical ones. On 919 calculated states, most of them outside that fit, it misses the free energy's thermal part by 12% on average (about 13-fold in a rate at 280 °C), and by far more with bulky ligands, so it's shifted to match a like calculated state where there is one. For a bulky precursor that is bonded or reacting on an insulator's layer, that shift instead comes from fits of ours to how tightly its structure is held, made on about 4,000 calculated states. With each face left out in turn, they miss those states' thermal part by 5% on average (about threefold in a rate at 250 °C). They're less sure in the most crowded states, and at a top that is no saddle. Every site is taken to cover 0.2 nm², to match the calculated one, to ignore its neighbours and to trap each molecule that strikes it while it's empty. Desorption follows from that by detailed balance. “At once” marks a constant over kT/h, about 10¹³ s⁻¹, where this theory fails and no spread is given. A reaction's rate is how fast an unreacted site is converted for good, if that were its only reaction. A product can fall back until its by-product leaves, or until a further step uses it up, which is assumed to take a second. Only the time that a site spends unreacted is counted, so a rate can exceed that step's. A layer's group that leaves as a molecule counts as lost only once it's in the gas. The rate includes the wait for a molecule, so it can't exceed the collisions, and methods that all reach that limit may still differ on the barrier. Tunnelling, other conformers and a weakly bound molecule's free gliding are left out, so the spread isn't the whole error. These are single steps on an ideal face, and not rates of growth.", "celsius": [150, 250, 350], "pressures_Pa": {"precursor": 10, "inhibitor": 100, "co-reactant": 100}}, "surfaces": {"H-terminated SiGe": {"is": "Si₀.₅Ge₀.₅(100)-(2×1), with one H on each dimer atom", "note": "The alloy is one random arrangement, with each layer half Ge and every dimer Si–Ge, whereas Ge gathers at a real face.", "slab's_band_edges_from_the_vacuum_eV": {"r²SCAN+rVV10": {"highest_filled": -5.06, "lowest_empty": -3.38}, "HSE06-D3(BJ)": {"highest_filled": -5.27, "lowest_empty": -3.2}}}, "SiOCH": {"is": "methylated amorphous SiO₂ (a model of SiOCH), with 2.8 Si–CH₃ and 1.4 OH per nm²", "note": "This is one patch of 1.5 nm² of one glass, whose sites differ from each other and from other patches'. It has strained small rings, and hollows about 5 Å deep. Its methyls are all on top, where a real low-k film also has them inside, and often pores.", "slab's_band_edges_from_the_vacuum_eV": {"r²SCAN+rVV10": {"highest_filled": -7.73, "lowest_empty": -1.43}, "HSE06-D3(BJ)": {"highest_filled": -8.57, "lowest_empty": -1.24}}}}, "precursor_on_the_clean_surfaces": {"SiOCH": {"cell": "1.45 nm², 109 atoms before the gas, 1×1 k-points and 540 eV", "whole_molecule": {"held_by": "no bond or hydrogen bond, going by distances", "shortest_distances_Å": {"its C to the face's H": 2.1}, "bader_charge_of_the_bound_molecule_e": 0.03, "binding_energy_eV": {"r²SCAN+rVV10": -0.84, "rev-vdW-DF2": -0.77, "optB88-vdW": -1.1, "HSE06-D3(BJ)": -0.97, "ωB97M-V": -0.9, "spread": "0.33 eV (39%)"}, "vibrations": "calculated", "desorption": {"log10_prefactor_per_second_at_250_C": 17.3, "log10_rate_constant_per_second": {"r²SCAN+rVV10": [8.6, 10.3, 11.4], "rev-vdW-DF2": [9.3, 10.9, 11.9], "optB88-vdW": [5.5, 7.8, 9.3], "HSE06-D3(BJ)": [7.0, 9.0, 10.3], "ωB97M-V": [7.8, 9.6, 10.8], "spread": [3.8, 3.1, 2.6]}}}, "fastest_reaction_by_r²SCAN+rVV10_at_250_C": {"equation": "O–H* + Ru(EtCp)₂ → O–Ru(EtCp)* + EtCpH", "doubts": ["Some of these results are doubtful; see the notes after them."], "sort": "exchange of its EtCp with the face's O–H", "lengths_at_its_top_Å": {"O–H, parting": 1.24, "H–C, forming": 1.35, "Ru–O, forming": 2.17}, "barrier_eV": {"r²SCAN+rVV10": 2.02, "rev-vdW-DF2": 1.98, "optB88-vdW": 1.91, "HSE06-D3(BJ)": 2.21, "ωB97M-V": 2.35, "spread": "0.44 eV (22%)"}, "reaction_energy_with_the_by_product_in_the_gas_eV": {"r²SCAN+rVV10": 1.98, "rev-vdW-DF2": 1.89, "optB88-vdW": 1.57, "HSE06-D3(BJ)": 1.96, "ωB97M-V": 2.02, "spread": "0.45 eV (23%)"}, "desorption_barrier_of_the_by_product_eV": {"r²SCAN+rVV10": 1.73, "rev-vdW-DF2": 1.62, "optB88-vdW": 1.71, "HSE06-D3(BJ)": 1.57, "ωB97M-V": 1.57, "spread": "0.16 eV (9%)"}, "vibrations": "calculated", "log10_prefactor_per_second_at_250_C": 12.2, "notes_on_the_results": {"doubts": ["A stretch of its way has no located saddle, and a higher one may lie there."]}}, "log10_rate_of_the_fastest_reaction_per_site_per_second": {"r²SCAN+rVV10": [-18.6, -14.5, -11.5], "rev-vdW-DF2": [-17.8, -13.6, -10.9], "optB88-vdW": [-13.9, -10.6, -8.3], "HSE06-D3(BJ)": [-18.7, -14.3, -11.4], "ωB97M-V": [-19.5, -15.1, -12.5], "spread": [5.6, 4.5, 4.2]}}}, "inhibitor_on_the_clean_surfaces": {"H-terminated SiGe": {"cell": "1.22 nm², 80 atoms before the gas, 2×2 k-points and 510 eV", "whole_molecule": {"held_by": "no bond or hydrogen bond, going by distances", "shortest_distances_Å": {"its N to the face's H": 2.22}, "binding_energy_eV": {"r²SCAN+rVV10": -0.46, "rev-vdW-DF2": -0.46, "optB88-vdW": -0.62, "HSE06-D3(BJ)": -0.59, "ωB97M-V": -0.54, "spread": "0.16 eV (35%)"}, "vibrations": "calculated", "desorption": {"log10_rate_constant_per_second": {"r²SCAN+rVV10": [12.6, "at once", "at once"], "rev-vdW-DF2": [12.6, "at once", "at once"], "optB88-vdW": [10.7, 11.9, 12.7], "HSE06-D3(BJ)": [11.1, 12.2, 12.9], "ωB97M-V": [11.7, 12.7, "at once"], "spread": [1.9, null, null]}}}, "fastest_reaction_by_r²SCAN+rVV10_at_250_C": {"equation": "Ge–H* + SiMe₃(NMe₂) → Ge–SiMe₃* + HNMe₂", "sort": "exchange of its NMe₂ with the face's Ge–H", "lengths_at_its_top_Å": {"Ge–H, parting": 2.42, "H–N, forming": 1.02, "Si–Ge, forming": 2.82}, "barrier_eV": {"r²SCAN+rVV10": 0.9, "rev-vdW-DF2": 0.81, "optB88-vdW": 0.85, "HSE06-D3(BJ)": 0.84, "ωB97M-V": 1.0, "spread": "0.19 eV (21%)"}, "top_eV": {"r²SCAN+rVV10": 0.43, "rev-vdW-DF2": 0.35, "optB88-vdW": 0.23, "HSE06-D3(BJ)": 0.25, "ωB97M-V": 0.46, "spread": "0.23 eV (53%)"}, "reaction_energy_with_the_by_product_in_the_gas_eV": {"r²SCAN+rVV10": -0.07, "rev-vdW-DF2": -0.12, "optB88-vdW": -0.18, "HSE06-D3(BJ)": -0.32, "ωB97M-V": -0.08, "spread": "0.25 eV"}, "desorption_barrier_of_the_by_product_eV": {"r²SCAN+rVV10": 0.31, "rev-vdW-DF2": 0.3, "optB88-vdW": 0.4, "HSE06-D3(BJ)": 0.35, "ωB97M-V": 0.35, "spread": "0.10 eV (32%)"}, "vibrations": "calculated", "log10_prefactor_per_second_at_250_C": 11.0}, "log10_rate_of_the_fastest_reaction_per_site_per_second": {"r²SCAN+rVV10": [-8.7, -7.2, -6.2], "rev-vdW-DF2": [-7.8, -6.4, -5.5], "optB88-vdW": [-6.3, -5.3, -4.6], "HSE06-D3(BJ)": [-6.5, -5.4, -4.7], "ωB97M-V": [-9.1, -7.5, -6.4], "spread": [2.8, 2.2, 1.8]}, "other_reactions": [{"equation": "Si–H* + SiMe₃(NMe₂) → Si–SiMe₃* + HNMe₂", "r²SCAN+rVV10": {"reaction_energy_with_the_by_product_in_the_gas_eV": 0.09}}, {"equation": "Si–H* + SiMe₃(NMe₂) → Si–NMe₂* + SiHMe₃", "r²SCAN+rVV10": {"top_eV": 0.78, "reaction_energy_with_the_by_product_in_the_gas_eV": -0.09}}]}, "SiOCH": {"cell": "1.45 nm², 109 atoms before the gas, 1×1 k-points and 540 eV", "whole_molecule": {"held_by": "1 hydrogen bond between its N and the face's H", "shortest_distances_Å": {"its N to the face's H": 1.68}, "bader_charge_of_the_bound_molecule_e": 0.08, "binding_energy_eV": {"r²SCAN+rVV10": -0.84, "rev-vdW-DF2": -0.79, "optB88-vdW": -0.98, "HSE06-D3(BJ)": -0.88, "ωB97M-V": -0.82, "spread": "0.19 eV (23%)"}, "vibrations": "calculated", "desorption": {"log10_prefactor_per_second_at_250_C": 18.2, "log10_rate_constant_per_second": {"r²SCAN+rVV10": [9.3, 11.0, 12.2], "rev-vdW-DF2": [9.9, 11.5, 12.6], "optB88-vdW": [7.6, 9.7, 11.0], "HSE06-D3(BJ)": [8.8, 10.6, 11.8], "ωB97M-V": [9.5, 11.2, 12.3], "spread": [2.3, 1.8, 1.6]}}}, "fastest_reaction_by_r²SCAN+rVV10_at_250_C": {"equation": "O–H* + SiMe₃(NMe₂) → O–SiMe₃* + HNMe₂", "sort": "exchange of its NMe₂ with the face's O–H", "lengths_at_its_top_Å": {"O–H, parting": 1.65, "H–N, forming": 1.05, "Si–O, forming": 2.31}, "barrier_eV": {"r²SCAN+rVV10": 0.56, "rev-vdW-DF2": 0.52, "optB88-vdW": 0.49, "HSE06-D3(BJ)": 0.58, "ωB97M-V": 0.5, "spread": "0.09 eV (16%)"}, "top_eV": {"r²SCAN+rVV10": -0.28, "rev-vdW-DF2": -0.27, "optB88-vdW": -0.49, "HSE06-D3(BJ)": -0.3, "ωB97M-V": -0.32, "spread": "0.22 eV (79%)"}, "reaction_energy_with_the_by_product_in_the_gas_eV": {"r²SCAN+rVV10": -1.0, "rev-vdW-DF2": -0.93, "optB88-vdW": -1.06, "HSE06-D3(BJ)": -1.07, "ωB97M-V": -1.02, "spread": "0.14 eV (14%)"}, "desorption_barrier_of_the_by_product_eV": {"r²SCAN+rVV10": 0.41, "rev-vdW-DF2": 0.4, "optB88-vdW": 0.57, "HSE06-D3(BJ)": 0.46, "ωB97M-V": 0.45, "spread": "0.17 eV (41%)"}, "vibrations": "calculated", "log10_prefactor_per_second_at_250_C": 11.9}, "log10_rate_of_the_fastest_reaction_per_site_per_second": {"r²SCAN+rVV10": [0.6, 0.3, 0.0], "rev-vdW-DF2": [0.5, 0.2, 0.0], "optB88-vdW": [3.0, 2.2, 1.7], "HSE06-D3(BJ)": [0.8, 0.4, 0.2], "ωB97M-V": [1.1, 0.6, 0.4], "spread": [2.5, 2.0, 1.7]}}}, "inhibitor_layers": {"H-terminated SiGe": {"form": "a layer of SiC₃H₉ from SiMe₃(NMe₂), held by Si–Ge bonds, in place of some of the face's H (SiMe₃(NMe₂) + H* → SiC₃H₉* + C₂H₇N)", "molecules_in_the_cell": 3, "molecules_per_nm2": 2.4, "height_Å": 4.4, "bonds_to_the_face": {"Si–Ge": {"for_each_molecule": 1.0, "mean_Å": 2.4}}, "share_of_the_face_hidden_from_above": 0.74, "widest_opening_from_above_Å": 3.9, "widest_opening_with_one_missing_Å": 4.3, "energy_of_adding_the_first_eV": {"r²SCAN+rVV10": -0.08, "rev-vdW-DF2": -0.14, "optB88-vdW": -0.2, "HSE06-D3(BJ)": -0.33, "ωB97M-V": -0.09, "spread": "0.25 eV"}, "notes_on_the_results": {"doubts": ["By r²SCAN+rVV10 this form wouldn't be taken up in 100 s at 100 Pa and then stay for a second, between 100 and 300 °C, so the layer may not form."]}}, "SiOCH": {"form": "a layer of SiC₃H₉ from SiMe₃(NMe₂), held by Si–O bonds, in place of some of the face's H (SiMe₃(NMe₂) + H* → SiC₃H₉* + C₂H₇N)", "doubts": ["Some of these results are doubtful; see the notes after them."], "molecules_in_the_cell": 1, "molecules_per_nm2": 0.7, "height_Å": 3.1, "bonds_to_the_face": {"Si–O": {"for_each_molecule": 1.0, "mean_Å": 1.65}}, "share_of_the_face_hidden_from_above": 0.2, "widest_opening_from_above_Å": 10.4, "face's_protons_left_in_the_cell": {"O–H": 1}, "energy_of_adding_the_first_eV": {"r²SCAN+rVV10": -1.0, "rev-vdW-DF2": -0.94, "optB88-vdW": -1.09, "HSE06-D3(BJ)": -1.1, "ωB97M-V": -1.03, "spread": "0.16 eV (16%)"}, "loss_by_H₂": {"equation": "C₃H₉Si* + H₂ → C₃H₁₀Si + H*", "top_eV": {"r²SCAN+rVV10": 2.55, "rev-vdW-DF2": 2.48, "optB88-vdW": 2.53, "HSE06-D3(BJ)": 2.57, "ωB97M-V": 2.67, "spread": "0.19 eV (7%)"}, "reaction_energy_with_the_by_product_in_the_gas_eV": {"r²SCAN+rVV10": 1.37, "rev-vdW-DF2": 1.31, "optB88-vdW": 1.5, "HSE06-D3(BJ)": 1.38, "ωB97M-V": 1.38, "spread": "0.19 eV (14%)"}, "vibrations": "calculated", "log10_rate_per_molecule_per_second": {"r²SCAN+rVV10": [-27.3, -21.4, -17.4], "rev-vdW-DF2": [-26.5, -20.7, -16.8], "optB88-vdW": [-27.1, -21.2, -17.2], "HSE06-D3(BJ)": [-27.5, -21.5, -17.5], "ωB97M-V": [-28.8, -22.6, -18.4], "spread": [2.3, 1.9, 1.6]}}, "notes_on_the_results": {"doubts": ["One more molecule can be added, and only our criterion on its energy stops the layer there."]}}}, "precursor_on_a_full_layer": {"H-terminated SiGe": "It wasn't calculated, since this layer isn't shown to stay at any of these temperatures, by any of the methods.", "SiOCH": {"cell": "1.45 nm², with 121 atoms in the slab and its layer, 1×1 k-points and a cutoff of 540 eV", "whole_molecule": {"held_by": "no bond or hydrogen bond, going by distances", "shortest_distances_Å": {"its C to the face's H": 2.61}, "height_of_its_Ru_above_the_undisturbed_layer's_highest_heavy_atom_Å": 0.3, "bader_charge_of_the_bound_molecule_e": 0.01, "binding_energy_eV": {"r²SCAN+rVV10": -0.72, "rev-vdW-DF2": -0.67, "optB88-vdW": -0.98, "HSE06-D3(BJ)": -0.82, "ωB97M-V": -0.82, "spread": "0.31 eV (43%)"}, "vibrations": "estimated", "desorption": {"log10_prefactor_per_second_at_250_C": 18.2, "log10_rate_constant_per_second": {"r²SCAN+rVV10": [10.9, 12.4, "at once"], "rev-vdW-DF2": [11.6, 12.9, "at once"], "optB88-vdW": [7.9, 9.9, 11.2], "HSE06-D3(BJ)": [9.7, 11.4, 12.5], "ωB97M-V": [9.7, 11.4, 12.5], "spread": [3.7, 3.0, null]}}}, "fastest_reaction_by_r²SCAN+rVV10_at_250_C": {"equation": "O–H* + Ru(EtCp)₂ → O–Ru(EtCp)* + EtCpH", "sort": "exchange of its EtCp with the face's O–H", "lengths_at_its_top_Å": {"O–H, parting": 1.26, "H–C, forming": 1.35, "Ru–O, forming": 2.14}, "barrier_eV": {"r²SCAN+rVV10": 2.51, "rev-vdW-DF2": 2.48, "optB88-vdW": 2.36, "HSE06-D3(BJ)": 2.73, "ωB97M-V": 2.84, "spread": "0.48 eV (19%)"}, "top_eV": {"r²SCAN+rVV10": 1.79, "rev-vdW-DF2": 1.81, "optB88-vdW": 1.38, "HSE06-D3(BJ)": 1.9, "ωB97M-V": 2.01, "spread": "0.63 eV (35%)"}, "reaction_energy_with_the_by_product_in_the_gas_eV": {"r²SCAN+rVV10": 2.46, "rev-vdW-DF2": 2.47, "optB88-vdW": 2.09, "HSE06-D3(BJ)": 2.47, "ωB97M-V": 2.47, "spread": "0.38 eV (15%)"}, "desorption_barrier_of_the_by_product_eV": {"r²SCAN+rVV10": 1.43, "rev-vdW-DF2": 1.43, "optB88-vdW": 1.5, "HSE06-D3(BJ)": 1.28, "ωB97M-V": 1.28, "spread": "0.22 eV (15%)"}, "vibrations": "estimated", "log10_prefactor_per_second_at_250_C": 12.8}, "log10_rate_of_the_fastest_reaction_per_site_per_second": {"r²SCAN+rVV10": [-24.7, -19.2, -15.8], "rev-vdW-DF2": [-24.7, -19.3, -16.0], "optB88-vdW": [-20.2, -15.6, -12.7], "HSE06-D3(BJ)": [-24.8, -19.7, -16.6], "ωB97M-V": [-25.2, -20.5, -17.4], "spread": [5.0, 4.9, 4.7]}}}, "precursor_on_a_layer_with_one_molecule_missing": {"H-terminated SiGe": "It wasn't calculated, since this layer isn't shown to stay at any of these temperatures, by any of the methods.", "SiOCH": "The cell holds one molecule, so this is the clean surface."}, "comparison": {"about": "These are calculated steps on ideal slabs, and no forecast of whether or where a film grows, even where the methods agree. A rule that we built on such steps called 22 of 50 published cases of selective deposition rightly (44%), where always saying “no selectivity” gets 25. What follows comes from the same states as the rates above. The precursor's uptake is how often an empty site gains it for at least a second. Where the bound molecule stays that long, every collision is assumed to count, less any that a calculated saddle before that state turns back. Otherwise it's the collisions times the chance of its likeliest reaction that leaves its central atom there. It has a range where a product can fall back or carry that atom off, or where the whole molecule, if it ignored its neighbours, would fill most sites but leaves within a second, as the further step that uses that state up takes a second or no time. Where r²SCAN+rVV10 has a by-product leave within that second, its calculated exit is the further step, and gives no range. By our own criterion the inhibitor stays where a lone molecule takes the layer's form within 100 s at 100 Pa, and then can't return to the gas within a second. A form that loses an H to a metal, or an acidic one to a bare metallic nitride's N or a metal's adsorbed O (whose hop to the metal is assumed), stays instead unless it's over 0.2 eV uphill in free energy, with that H adsorbed or gone as H₂ at 0.1 Pa, and always where we lack the H's energy. The layer is then taken to be complete, unless heat removes one of its molecules, or takes one over the top of a scission on a metal (other than a β hydrogen's), within a second, which may only thin it, and the precursor then has no rate. Nor has it where a form that wouldn't last crosses such a top, or loses one of two fragments other than H, sooner than it returns to the gas. Otherwise, where no form stays the surface is taken to be clean, though a few molecules may still break there, and where only another form does, whose layer wasn't calculated, the precursor has no rate. A layer is full by our own cut-off on what a further molecule gains, and a missing molecule's site is as it was before the inhibitor came. Further bonds, cross-links and reactions of a molecule's leftover ligands are left out, and only a few sorts of loss were searched. A form that has given off a by-product is assumed not to return, though on a hydroxylated oxide it might, by taking a neighbouring OH's proton.", "the_inhibitor's_fate": {"H-terminated SiGe": {"r²SCAN+rVV10": ["reacts too slowly to stay", "reacts too slowly to stay", "reacts too slowly to stay"], "rev-vdW-DF2": ["reacts too slowly to stay", "reacts too slowly to stay", "reacts too slowly to stay"], "optB88-vdW": ["reacts too slowly to stay", "reacts too slowly to stay", "reacts too slowly to stay"], "HSE06-D3(BJ)": ["reacts too slowly to stay", "reacts too slowly to stay", "reacts too slowly to stay"], "ωB97M-V": ["reacts too slowly to stay", "reacts too slowly to stay", "reacts too slowly to stay"]}, "SiOCH": {"note": "These leave out its decomposition, which has no calculated rate.", "r²SCAN+rVV10": ["stays", "stays", "stays"], "rev-vdW-DF2": ["stays", "stays", "stays"], "optB88-vdW": ["stays", "stays", "stays"], "HSE06-D3(BJ)": ["stays", "stays", "stays"], "ωB97M-V": ["stays", "stays", "stays"]}}, "log10_of_the_precursor's_uptake_on_H-terminated SiGe_over_that_on_SiOCH": {"without the inhibitor": {"r²SCAN+rVV10": ["0.2 to 4.1", 2.7, 1.5], "rev-vdW-DF2": ["1.1 to 4.1", 2.3, 1.2], "optB88-vdW": ["-1.4 to 2.3", 1.3, 0.3], "HSE06-D3(BJ)": ["1.2 to 4.5", 3.6, 2.6], "spread": [2.6, 2.3, 2.3]}}, "at_250_C": {"the inhibitor": "By r²SCAN+rVV10, on H-terminated SiGe the inhibitor reacts too slowly to stay, and on SiOCH it stays. On SiOCH one more molecule would still lower the free energy, by about 0.4 eV, so a real layer may be denser, and may block better. On SiOCH the layer that we call full hides only 20% of the face, not counting any groups of the face's own. On SiOCH no rate is given for the layer's loss by heat.", "without the inhibitor": "By r²SCAN+rVV10, on H-terminated SiGe the precursor is taken up by reacting (Si–H* + Ru(EtCp)₂ → Si–Ru(EtCp)* + EtCpH), at under 10^-10 s⁻¹. On H-terminated SiGe part of that reaction's way has no calculated top, so the rate may be too high. On H-terminated SiGe that reaction may have an easier way than the one that is given, so the rate may be too low. On H-terminated SiGe every H is taken to stay, but some may leave as H₂ at this temperature, and the uptake at the freed atoms, which is left out, could be far faster and so overturn any lead of the other face's. On SiOCH the precursor is taken up by reacting (O–H* + Ru(EtCp)₂ → O–Ru(EtCp)* + EtCpH), at under 10^-10 s⁻¹. On SiOCH part of that reaction's way has no calculated top, so the rate may be too high. Its calculated uptake is at least tenfold faster on H-terminated SiGe by all 4 methods. It's under 10^-4 s⁻¹ on both by all 4 methods."}}}